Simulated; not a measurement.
{"formula": "NiCO3", "space_group": "Pnma", "property": "effective masses", "method": {"name": "r²SCAN+U without spin–orbit coupling or phonons, as the bare bands' conductivity masses, averaged over each edge's carriers at 300 K", "program": "The DFT code and BoltzTraP2 26.3.1"}, "notes": ["A carrier's mass is the harmonic mean over directions.", "The distance to the next band is the least at one k-point, among the states within 0.1 eV of the edge.", "The moments are held in their order, which a real crystal may have lost at 300 K. Another order, even of nearly the same energy, can halve or double a heavy mass.", "These masses can depend strongly on the U, and with the same U two codes differed by a quarter in one of our tests. Real carriers in such a crystal may hop as small polarons, which are left out.", "Coordinates of k are in the reciprocal axes of the conventional cell.", "The remaining notes are on the crystal's structure and ground state.", "In our tests on oxides of divalent Mn or Ni, the gap in r²SCAN with a U was mostly too narrow, by up to 1.8 eV.", "r²SCAN+U can choose the wrong magnetic order, or give one to a crystal that really has none."], "caution": "Some of these results are doubtful; see the notes after them.", "structure": {"cell": {"a": 5.804, "b": 7.394, "c": 4.357}, "sites": [["Ni", "4a", 0, 0, 0], ["C", "4c", 0.1335, 0.25, 0.4972], ["O", "4c", 0.0512, 0.25, 0.2249], ["O", "8d", 0.1808, 0.0995, 0.6317]], "relaxed_in": "r²SCAN+U (U = 2.4 eV on Ni)", "starting_structure": "a calculated one from the Open Quantum Materials Database"}, "values": {"electron_mass_mₑ": 17, "electron_masses_by_direction_mₑ": {"along c": 12, "along a": 18, "along b": 28}, "electron_density_of_states_mass_mₑ": 24, "effective_density_of_conduction_states_at_300_K_per_cm3": 3e+21, "conduction_bottom_at": "near k = (0.2, 0.42, 0.29)", "distance_to_the_next_conduction_band_of_its_spin_eV": 0.0, "hole_mass_mₑ": 3.7, "hole_masses_by_direction_mₑ": {"along b": 3.4, "along c": 3.7, "along a": 4.0}, "hole_density_of_states_mass_mₑ": 6.8, "effective_density_of_valence_states_at_300_K_per_cm3": 4.4e+20, "valence_top_at": "zone-boundary point k = (0.5, 0, 0.5)", "distance_to_the_next_valence_band_of_its_spin_eV": 0.0}, "ground_state": {"method": "r²SCAN+U", "program": "dft", "energy_above_hull_meV_per_atom": 56, "magnetic_order": "antiferromagnetic"}, "notes_on_the_results": {"notes": ["Two bands of one spin meet at the valence top, to within 5 meV.", "HSE06 puts the conduction bottom at zone-boundary point k = (0, 0.5, 0), so the electrons' masses may differ from these.", "The remaining notes are on the crystal's structure and ground state.", "The crystal lies 56 meV per atom above another structure of this formula, a measured one (COD 9007712) in space group R-3c."], "on_the_method": {"known_error": "We have no test on magnets or on bands as narrow as its electrons' and holes', whose masses depend strongly on the functional and the U, and whose real carriers often hop as small polarons."}}, "run_times": {"this_property": ["r²SCAN+U single point with band energies, 6 runs (20 atoms, 200 k-points, spin-polarised): from 10 s (bands at 2 k-points) to 36 s (bands at 320 k-points) on 16 vCPUs (AMD EPYC), summing to 2.2 min.", "BoltzTraP2, band interpolation and Boltzmann transport (20 atoms, 16 bands, 590 irreducible k-points): 14 s on 4 vCPUs (AMD EPYC).", "Together these used 36 vCPU-minutes."]}}